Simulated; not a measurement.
{"formula": "LiTaO3", "space_group": "R3c", "property": "the paramagnet's gap, local moments and mass enhancement, from its d electrons' repulsion", "method": {"name": "DFT+DMFT, starting from the crystal as relaxed in r²SCAN", "program": "w2dynamics 1.1.5; Quantum ESPRESSO 7.5; TRIQS 4.0.2", "settings": {"double_counting": "following", "bands": "pbesol", "kelvin": 600, "anion_u": true}, "run_in": "PBEsol+DMFT at 600 K", "by_quantity": ["band gap: PBEsol+DMFT at 600 K, paramagnetic"], "in_general": "Dynamical mean-field theory solves open d shells' density–density repulsion by quantum Monte Carlo, without magnetic order, spin–orbit coupling or correlations between atoms. It starts from DFT, with a fixed U lowering anions' p levels. U is from linear response (±0.5 eV), and J 70% of the atom's. Gaps are mostly within 1 eV of measurement (Fe₂O₃'s is nearly doubled), γ within about threefold. Some Mott insulators stay metallic. This calculation starts from PBEsol's bands. In our tests its gaps on r²SCAN's and PBEsol's bands differed by up to about 0.8 eV, either way. On r²SCAN's its γ was lower in 9 of 10 metals, typically by 15%, and so further below measurement in 8. On r²SCAN's bands over a third of the high-spin oxides of Mn, Fe and Co didn't settle, and so got no values. On PBEsol's, the fluoride MnF₂'s gap is 2 to 4 eV too narrow. Quantum ESPRESSO gives the bands and U. TRIQS gives the orbitals and lattice sums, and w2dynamics the Monte Carlo, which TRIQS repeats. Our own scripts run the loop, fit the self-energy, and derive gaps, masses and γ.", "caveats": ["A broad band may give none, though it holds many states. The gap is found from a self-energy that is continued from imaginary frequencies, so gaps that differ by under about 0.4 eV may differ only by noise.", "Hund's coupling, the double counting and the use of a U on anions were chosen here to suit measured gaps, masses and heat capacities, perhaps including this crystal's."]}, "values": {"paramagnet's_state_by_DMFT_(insulator_semimetal_bad_metal_damped_metal_or_Fermi_liquid)": "insulator", "paramagnet's_gap_by_DMFT_in_eV": 5.5, "magnetic_ions'_share_of_the_states_at_the_poorer_edge_of_the_gap_by_DMFT_taken_as_0_if_there_is_no_gap_or_a_wide_band_sets_it_in_%": 0, "mass_enhancement_by_DMFT": null, "electronic_heat_capacity_coefficient_γ_by_DMFT_per_formula_unit_in_mJ/(mol_K²)": null, "paramagnet's_largest_lasting_local_moment_along_one_axis_by_DMFT_in_μB": 0.0, "largest_instantaneous_local_moment_along_one_axis_by_DMFT_in_μB": 1.32}, "structure": {"cell": {"a": 5.137, "c": 13.801}, "sites": [["Li", "6a", 0, 0, 0], ["Ta", "6a", 0, 0, 0.2169], ["O", "18b", 0.0472, 0.3437, 0.2857]], "relaxed_in": "r²SCAN", "starting_structure": "a measured one from the Crystallography Open Database"}, "notes_on_the_results": {"notes": ["DFT+DMFT of the paramagnet at 600 K, by w2dynamics and TRIQS on Quantum ESPRESSO's PBEsol bands without spin. The p levels are lowered by a fixed U, from linear response in other compounds: 8 eV on O. The d shells have U from linear response and J at 70% of the free atom's: 2.8 and 0.45 eV for Ta. Spin–orbit coupling is left out, though in Ta it can decide the state.", "The paramagnet is an insulator, with a gap of 5.5 eV, where the bands have a gap of 5.1 eV. In their nearest 0.5 eV, the main bodies of states are 2% Ta d on the filled side and 87% Ta d on the empty one.", "Ta's d shell holds 2.08 electrons with its share of the bonds (2.22 in the bands), and that number fluctuates by ±1.12. Electrons in each orbital, lowest level first (x lies along a, and z at right angles to a and b): t₂g 0.39 × 2; t₂g (dz²) 0.39; eg 0.46 × 2.", "Ta's moment is 1.32 μB at any instant, as a root mean square along one axis, and 0.04 μB of that lasts rather than being screened. Its d states peak at about −6.4, +3.2, +3.9 and +7.7 eV from the middle of the gap. Peaks that lie over 1 eV away are rough, and may merge. A broad band may give none, though it holds many states. The gap is found from a self-energy that is continued from imaginary frequencies, so gaps that differ by under about 0.4 eV may differ only by noise."]}, "run_times": {"this_calculation": ["Quantum ESPRESSO, DFPT@PBEsol linear-response Hubbard U with its ground state (10 atoms, 1 perturbed atom, coarse k- and q-meshes): 3.2 min on 16 vCPUs (AMD EPYC)."]}}